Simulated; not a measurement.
{"formula": "AgZn2WO6", "space_group": "C2/m", "property": "Bader charges", "method": {"name": "r²SCAN, with Bader's analysis of the density", "program": "our DFT code", "known_error": "In our tests on over 100 crystals, our DFT code's and VASP's mean charges of an element differed by 0.01 e in the median, and by about 0.3 e at most, in perchlorates, where our DFT code's match a calculation with all the electrons."}, "notes": ["A Bader charge is not an oxidation state: in a salt it's usually smaller, and in an alloy it also counts how the atoms share the space.", "Our own script averages the atoms' charges, and gives any maximum of the density on a bond between two like atoms of a non-metal or metalloid to those atoms.", "The values leave out spin–orbit coupling.", "The remaining notes are on the crystal's structure and ground state.", "r²SCAN can choose the wrong magnetic order, or give one to a crystal that really has none."], "caution": "The crystal's structure or ground state is in some doubt; see the notes after the results.", "structure": {"cell": {"a": 10.207, "b": 5.415, "c": 4.979, "beta": 118.1}, "sites": [["Ag", "2a", 0, 0, 0], ["Zn", "4i", 0.2507, 0, 0.8282], ["W", "2d", 0, 0.5, 0.5], ["O", "4i", 0.3371, 0, 0.5687], ["O", "8j", 0.1002, 0.2503, 0.8169]], "relaxed_in": "r²SCAN", "starting_structure": "a calculated one from the Materials Project"}, "values": {"mean_charges_e": {"Ag": 1.02, "Zn": 1.39, "W": 3.15, "O": -1.16}, "mean_basin_volumes_Å3": {"Ag": 17.2, "Zn": 9.9, "W": 8.6, "O": 12.6}}, "ground_state": {"method": "r²SCAN", "program": "our DFT code", "energy_above_hull_meV_per_atom": 90, "magnetic_order": "antiferromagnetic"}, "notes_on_the_results": {"notes": ["The remaining notes are on the crystal's structure and ground state.", "Learned potentials relaxed some other structures of this formula and put them higher, and DFT didn't calculate them, so one may still be lower.", "Without a U, the gap in r²SCAN of a compound with moments on an open d shell can be several times too narrow."]}, "run_times": {"this_property": ["Our DFT code, r²SCAN single point with Bader charges (20 atoms, 192 k-points, spin-polarised): 60 s on 16 vCPUs (AMD EPYC)."]}}